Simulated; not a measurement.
{"formula": "NiRuZnAl", "space_group": "Pmmm", "property": "optical response and colour of a metal", "method": {"name": "r²SCAN", "program": "dft", "known_error": "In our tests on 21 metals, its reflectance near 633 nm missed the measured one by 4 percentage points in the median, but by 19 to 28 in copper, TiN and AuAl₂, and in an earlier test by 38 in VN."}, "notes": ["The spectrum is that of independent particles, without local fields or spin–orbit coupling. The free electrons' damping isn't calculated, but taken as 0.1 eV. The transitions between bands are smeared by 0.1 eV, and their lifetimes, which would smooth peaks and dips, are left out.", "A reflectance is a flat surface's at normal incidence, and the colour is that of its mirror reflection in daylight. They and ε are means over polarisations. The film is free-standing and has that mean ε, and the sunlight is AM1.5G. The sphere is far smaller than the wavelength, and a value for a range is a mean over photon energy.", "The lowest plasmon is taken as the first energy at which ε₁ rises through zero with an ε₂ under 2, or under 5 if that zero is sharp. The strongest peak of energy loss can lie far higher. Over 8 eV ε₁ often grazes zero, so the plasmon can be many eV wide, and another zero could have counted. Its energy hasn't been tested against measurement."], "values": {"unscreened_plasma_energy_of_free_electrons_eV": 4.97, "least_unscreened_plasma_energy_over_polarisations_eV": 4.0, "polarisation_of_plasmon_and_onset": "along b", "lowest_plasmon_eV": 19.4, "interband_onset_eV": null, "reflectance_percent": {"450 nm": 51, "550 nm": 53, "633 nm": 54, "650 nm": 55}, "permittivity_at_633_nm": {"ε1": -0.82, "ε2": 20}, "interband_ε2": {"0.5 eV": 34, "0.75 eV": 29, "1 eV": 22, "1.25 eV": 20, "1.5 eV": 21, "2 eV": 19, "3 eV": 12, "5 eV": 5.5}, "plasmonic_quality_−ε1/ε2_at_633_nm": 0.04, "colour_CIELAB": {"L*": 78, "a*": -1, "b*": 2, "C*": 2}, "sunlight_absorbed_by_an_opaque_piece_percent": 42, "daylight_through_a_10_nm_film_percent": 24, "width_of_hyperbolic_range_eV": 0.0, "absorption_of_a_small_sphere_in_water_um2_per_um3": {"400 to 700 nm": 17, "700 to 1350 nm": 6.0}, "mean_interband_ε2_from_800_to_2500_nm": 24}, "structure": {"cell": {"a": 3.067, "b": 4.007, "c": 4.078}, "sites": [["Ni", "1a", 0, 0, 0], ["Ru", "1g", 0, 0.5, 0.5], ["Zn", "1f", 0.5, 0.5, 0], ["Al", "1d", 0.5, 0, 0.5]], "relaxed_in": "r²SCAN", "starting_structure": "a calculated one from the Alexandria database"}, "ground_state": {"method": "r²SCAN", "program": "dft", "energy_above_hull_meV_per_atom": 48, "magnetic_order": "none"}, "notes_on_the_results": {"notes": ["The free electrons' plasma energy is 4.97 eV (4.0 along a, 5.6 along b and 5.2 along c). The plasmon is given for light polarised along b, where the crystal conducts best. That polarisation's ε₁ first rises through zero at 2.03 eV, but with an ε₂ of 16 that is too damped to count as a plasmon. The lowest zero that is sharp, or has little loss, is the plasmon at 19.40 eV.", "Up to 8 eV, the mean ε₂ of the transitions between bands has local peaks of 24 at 1.6 eV and 11 at 5.8 eV. For light polarised along b, the ε₂ of the transitions between bands is already over 1 at 0.3 eV, the lowest energy that is looked at, so no onset is given. A clear window, in which it stays under 1 just above the plasmon, is looked for only where the plasmon lies under 5 eV.", "At 633 nm, by axis, ε is 1.6 + 28i along a, −0.70 + 16i along b and −3.4 + 16i along c. Depending on the polarisation, it reflects 58% along a, 51% along b and 54% along c, a contrast of 7 points.", "Between 0.5 and 5 eV, a small sphere of it in water absorbs with its most prominent peak at 4.04 eV, where its cross-section for each volume is 57 μm² per μm³ and ε is −0.66 + 5.9i for the polarisation that absorbs most. The sphere's plasmon needs ε₁ near −3.5 and a small ε₂.", "From 0.97 eV to 2.01 eV, ε₁ is negative for one polarisation and positive for another, and that is the widest of several such stretches. But to count as hyperbolic it has to be larger in size than ε₂ in both, and no such range is 0.05 eV wide. Within that stretch it comes nearest at 1.44 eV, where ε is 7.4 + 23i along a, −6.4 + 17i along b and 7.9 + 21i along c."]}, "run_times": {"this_property": ["r²SCAN single point with independent-particle optics (4 atoms, 1,152 k-points, 576-point k-mesh for the optics, 53 bands, k·p interpolation between the k-points): 35 s on 4 vCPUs (AMD EPYC)."]}}